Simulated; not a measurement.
{"formula": "SbSiTe3", "space_group": "R-3", "property": "surface energy and band edges", "of": {"face": "(1 0 -1 7)", "termination": "Te, with Te (out of SiTe) at 0.92 Å, Si (out of SiTe) at 1.64 Å, Sb at 1.75 Å, Te at 1.84 Å and Te at 2.77 Å beneath it as cut"}, "method": {"name": "r²SCAN+rVV10 on a slab, with HSE06 for the band edges that are marked so", "program": "dft", "known_error": "In our tests on ten faces, ionisation energies were on average 0.4 eV off in HSE06 and 0.8 in r²SCAN, and up to 1.1 and 1.7 too low (MgO), and seven faces' affinities 0.3 and 0.4 eV off on average, and up to 0.9 and 1.2; the surface energy is untested."}, "notes": ["Layers, chains or molecules can stay where the learned potential left them, with forces under the limit, so the outer atoms' moves are unsure.", "The cut isn't flat, but goes round some atoms.", "The cut breaks 3.4 Sb–Te (3.10 Å) bonds per nm², for the two new faces together.", "The slab is bare and stoichiometric. A learned potential (PET-OMat) chose its cut and starting positions, from which r²SCAN+rVV10 relaxed it, with its middle held. A reconstruction may have been missed.", "The remaining notes are on the crystal's structure and ground state.", "Without spin–orbit coupling, a narrow gap in r²SCAN+rVV10 of a compound of Sb, Te, Hg or Tl can be too wide as well as too narrow.", "With spin–orbit coupling a gap in r²SCAN+rVV10 is usually too narrow, so it needn't be nearer the real one than the gap without."], "values": {"surface_energy_J_per_m2": 0.28, "ionisation_energy_eV": 4.79, "electron_affinity_eV": 4.07, "ionisation_energy_hse06_eV": 4.91, "electron_affinity_hse06_eV": 3.99, "gap_at_face_eV": 0.72, "tensile_surface_stress_averaged_over_directions_N_per_m": 0.2, "outer_atoms_move_out_from_slab_middle_A": {"Te": -0.02}}, "structure": {"cell": {"a": 7.204, "c": 21.642}, "sites": [["Sb", "6c", 0, 0, 0.1666], ["Si", "6c", 0, 0, 0.4468], ["Te", "18f", -0.0001, 0.3321, 0.5904]], "relaxed_in": "r²SCAN+rVV10", "starting_structure": "a calculated one from the Open Quantum Materials Database", "slab": {"atoms": 60, "thickness_A": 16.6, "surface_cell": {"a": 7.2, "b": 16.64, "gamma": 102.5}}}, "ground_state": {"method": "r²SCAN+rVV10", "program": "dft", "energy_above_hull_meV_per_atom": 0, "magnetic_order": "none"}, "notes_on_the_results": {"notes": ["The values leave out spin–orbit coupling, which takes the crystal's gap from 0.72 to 0.50 eV, and can move both band edges."]}, "run_times": {"this_property": ["The learned potential PET-OMat, first guess at the structure, which DFT may not use (10 atoms): 6 s on 4 vCPUs (AMD EPYC).", "The learned potential PET-OMat, screening and relaxations of candidate slabs, 3 runs (at most 128 atoms): from 1.7 min (1 face) to 3.5 min (14 faces) on 16 vCPUs (AMD EPYC), summing to 6.9 min.", "r²SCAN+rVV10 relaxation in a fixed cell, 2 runs (16 k-points, cell with vacuum): 3 s (20 atoms, 5 steps) and 4 s (30 atoms, 2 steps) on one H100 GPU.", "r²SCAN+rVV10 relaxation in a fixed cell, 4 runs (8 k-points, cell with vacuum): from 27 s (30 atoms, 7 steps) to 1.7 min (60 atoms, 6 steps) on 16 vCPUs (AMD EPYC), summing to 4.2 min.", "r²SCAN+rVV10 single point, 5 runs: from 12 s (20 atoms, 16 k-points, cell with vacuum) to 61 s (30 atoms, 16 k-points, cell with vacuum) on 4 vCPUs, summing to 2.1 min.", "r²SCAN+rVV10 single point, 7 runs: from 14 s (10 atoms, 104 k-points) to 60 s (60 atoms, 8 k-points, cell with vacuum) on 16 vCPUs (AMD EPYC), summing to 3.6 min.", "r²SCAN+rVV10 single point with band energies, 3 runs (cell with vacuum): from 16 s (30 atoms, 16 k-points, bands at 8 k-points) to 2.0 min (60 atoms, 8 k-points, bands at 17 k-points) on 16 vCPUs (AMD EPYC), summing to 3.6 min.", "r²SCAN+rVV10 single point with band energies (10 atoms, 4×4×4 k-mesh, bands at 1 k-point): 15 s on 4 vCPUs (Intel Xeon Platinum 8375C).", "HSE06 single point with band energies (10 atoms, 4×4×4 k-mesh, bands at 2 k-points): 47 s on 16 vCPUs (Intel Xeon).", "HSE06 single point, 2 runs (cell with vacuum): 3.8 min (20 atoms, 9 k-points) and 59 min (30 atoms, 6 k-points) on 16 vCPUs (AMD EPYC).", "HSE06 single point (40 atoms, 3 k-points, cell with vacuum): 15 min on 32 vCPUs (AMD EPYC).", "Together these used 30 vCPU-hours and 7 s of an H100.", "These runs were for 3 cuts of its faces together."]}}